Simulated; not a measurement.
{"formula": "LaMg3Bi3", "space_group": "R-3", "property": "dielectric response", "method": {"name": "r²SCAN perturbation theory for the field, and r²SCAN+rVV10 finite displacements for the vibrations, at 0 K", "program": "dft", "known_error": "In our tests against measurements, in r²SCAN, electronic permittivities of main-group and closed-shell compounds were typically 4% too high (65 crystals), and static ones from 20 to 40 were 16% off (20, mostly measured at room temperature)."}, "notes": ["In our tests on crystals that have gaps under 1.5 eV and no Pb or Bi, the electronic permittivity was up to 40% off.", "The indices and the reflectance, at normal incidence, hold well below the gap and above the vibrations, and the polarisability is by Clausius and Mossotti's relation. A single permittivity is a mean over directions, and the single index and the reflectance follow from the mean electronic permittivity. The principal indices are listed lowest first, and the birefringence is their spread.", "Tensors have x along a and y in the plane of a and b, and a Born tensor is that of the atom at its site's listed position, with a row for each direction of the field.", "The listed frequencies are harmonic, at Γ and transverse, with each degenerate set given once. Stability away from Γ wasn't calculated.", "The remaining notes are on the crystal's structure and ground state.", "Without spin–orbit coupling, the gap in r²SCAN+rVV10 of a compound of Pb, Bi or Po can be far wider than the real one, as it is in PbTe and Bi₂Te₃.", "With spin–orbit coupling a gap in r²SCAN+rVV10 is usually too narrow, so it needn't be nearer the real one than the gap without."], "caution": "Some of these results are doubtful; see the notes after them.", "values": {"static_permittivity": 20.1, "electronic_permittivity": 12.7, "ionic_permittivity": 7.43, "refractive_index": 3.56, "principal_refractive_indices": [3.49, 3.49, 3.706], "birefringence": 0.216, "reflectance_below_the_gap": 0.316, "electronic_polarisability_Å3_per_formula_unit": 42.8, "static_permittivity_tensor": [[18.3, 0, 0], [0, 18.3, 0], [0, 0, 23.8]], "electronic_permittivity_tensor": [[12.2, 0, 0], [0, 12.2, 0], [0, 0, 13.7]], "born_charges_e": [{"site": "La", "mean": 4.22, "tensor": [[3.98, 0, 0], [0, 3.98, 0], [0, 0, 4.69]]}, {"site": "Mg", "mean": 1.8, "tensor": [[1.97, 0.36, 0.29], [0.36, 1.49, 0.04], [0.01, 0.08, 1.94]]}, {"site": "Bi", "mean": -3.2, "tensor": [[-3.46, -0.54, 0.41], [-0.53, -2.65, -0.71], [0.55, -0.92, -3.5]]}], "infrared_active_frequencies_cm-1": [56, 58, 83, 83, 102, 104, 184, 191, 203, 220, 229, 237], "permittivity_that_each_adds": [0.05, 0.39, 0.27, 0.03, 1.59, 2.66, 0.05, 0.06, 1.67, 0.33, 0.23, 0.09], "other_optical_frequencies_cm-1": [45, 47, 62, 67, 76, 93, 96, 114, 177, 193, 207, 222, 223, 245], "highest_polar_longitudinal_frequency_cm-1": 241}, "structure": {"cell": {"a": 8.25, "c": 22.95}, "sites": [["La", "6c", 0, 0, 0.1663], ["Mg", "18f", 0.0022, 0.3343, 0.6235], ["Bi", "18f", 0.0014, 0.3319, 0.42]], "relaxed_in": "r²SCAN+rVV10", "starting_structure": "a guess, made by putting other elements into another crystal's structure, and relaxing or resizing it with learned potentials"}, "ground_state": {"method": "r²SCAN+rVV10", "program": "dft", "energy_above_hull_meV_per_atom": 0, "magnetic_order": "none"}, "notes_on_the_results": {"notes": ["The least direct gap is only 1.43 eV in r²SCAN+rVV10, whose gaps are usually too narrow, and spin–orbit coupling is left out, so the electronic permittivity and the figures that follow from it may be far off.", "Of the 7.43 that the ions add to the mean permittivity, 2.66 comes from the vibration at 104 cm⁻¹ (kinetic energy 72% La and 26% Bi), 1.67 from that at 203 cm⁻¹ (89% Mg and 11% Bi) and 1.59 from that at 102 cm⁻¹ (60% La and 37% Bi). The lowest vibration that adds 0.1 or more is at 58 cm⁻¹ (84% Bi and 13% La), and adds 0.39. The polar vibrations' mean frequency, weighted by what each adds and taken over inverse squares, is 109 cm⁻¹.", "The lowest optical vibration's kinetic energy is 92% Bi, and the highest one's 95% Mg.", "The structure's symmetry forbids piezoelectricity."]}, "run_times": {"this_property": ["r²SCAN+rVV10 finite-difference Γ-point phonons with their ground state (14 atoms, 4×4×4 k-mesh): 2.3 min on 16 vCPUs (AMD EPYC).", "r²SCAN DFPT permittivity and Born charges with their ground state (14 atoms, 4×4×4 k-mesh, 6×6×6 k-mesh for the density and further k-points of its own for the field's response): 2.8 min on 16 vCPUs (AMD EPYC).", "Together these used 81 vCPU-minutes."]}}